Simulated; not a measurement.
{"formula": "CaRu2Si2", "space_group": "I4/mmm", "property": "relaxed structure and formation energy", "method": {"name": "r²SCAN", "program": "dft", "known_error": "On alloys and other crystals with few anions or none in our tests, it missed measured formation enthalpies by 0.05 eV per atom and volumes by 1.5% on average. Its competing phases and elements may have used one too. Put on one zero, their energies agreed within 0.13 meV per atom in nine of ten, but about one magnetic run in fifty ended in another state."}, "notes": ["A learned potential took the relaxation's first steps, and DFT finished it. No distortion of lower symmetry was looked for, except any that an order of spins or orbitals brings, so the crystal may be unstable against one.", "The hull is built from a list of measured and predicted phases of these elements, in the same method. Most of those were relaxed by a learned potential and then loosely by DFT, which in a few left the potential's cell as it was.", "In our tests the cohesive energies of 22 transition metals missed by 0.4 eV per atom on average, and a compound carries its elements' errors in proportion.", "The states at the Fermi level are averaged over about 0.1 eV.", "The formation energy is relative to fcc Ca, hcp Ru and diamond Si.", "Our list of phases has no other structure of this formula, so none was compared."], "values": {"formation_energy_eV_per_atom": -0.786, "energy_above_hull_meV_per_atom": 0, "cohesive_energy_eV_per_atom": 5.59, "band_gap_eV": 0.0, "states_at_fermi_level_per_eV_per_atom": 0.29, "unenhanced_sommerfeld_coefficient_mJ_per_K2_per_mol_of_atoms": 0.68, "density_g_per_cm3": 5.88, "volume_Å3_per_atom": 16.86, "magnetic_order": "none", "dimensions_of_bonding": 3, "is_polar": false, "nearest_neighbours_Å": {"Ru–Si": 2.36, "Ca–Ru": 3.19}, "neighbours": {"Ca": "8 Ru at 3.19 Å and 10 Si (8 at 3.24 and 2 at 3.49 Å)", "Ru": "4 Si at 2.36 Å, 4 Ru at 2.96 Å and 4 Ca at 3.19 Å", "Si": "4 Ru at 2.36 Å, 1 Si at 2.61 Å and 5 Ca (4 at 3.24 and 1 at 3.49 Å)"}, "lowest_mixture_of_other_formulas": [{"formula": "CaRuSi", "space_group": "P4/nmm", "share_of_atoms": 0.6, "formation_energy_eV_per_atom": -0.721, "structure_is_from": "OQMD"}, {"formula": "RuSi", "space_group": "P2_13", "share_of_atoms": 0.4, "formation_energy_eV_per_atom": -0.66, "structure_is_from": "the Materials Project"}], "energy_above_that_mixture_meV_per_atom": -90}, "structure": {"cell": {"a": 4.192, "c": 9.593}, "sites": [["Ca", "2a", 0, 0, 0], ["Ru", "4d", 0, 0.5, 0.25], ["Si", "4e", 0, 0, 0.3637]], "relaxed_in": "r²SCAN", "before_relaxation": {"source": "a calculated one, made by putting other elements into a structure from the Materials Project or the Crystallography Open Database and relaxing it with the learned potential PET-OMat", "space_group": "I4/mmm", "cell": {"a": 4.225, "c": 9.619}, "sites": [["Ca", "2a", 0, 0, 0], ["Ru", "4d", 0, 0.5, 0.25], ["Si", "4e", 0, 0, 0.3639]]}}, "notes_on_the_results": {"notes": ["The relaxed crystal is itself among the listed phases, one built by analogy with a form of CaRu₂Ge₂.", "No lower state came from starting with parallel spins.", "Its electrons could fill whole bands, but these overlap the next by at least 1.10 eV."]}, "run_times": {"relaxation_and_ground_state": ["The learned potential PET-MAD, first guess at the structure, which DFT may not use (5 atoms): 13 s on 4 vCPUs (AMD EPYC).", "r²SCAN single point, 5 runs (5 atoms): from 4 s (400 k-points, light settings) to 8 s (128 k-points, spin-polarised) on 4 vCPUs (AMD EPYC), summing to 30 s.", "r²SCAN relaxation (5 atoms, 512 k-points, 5 steps): 13 s on 4 vCPUs (AMD EPYC).", "r²SCAN single point with band energies (5 atoms, 512 k-points, bands at 284 k-points): 7 s on 4 vCPUs (AMD EPYC).", "Together these used 4.2 vCPU-minutes."]}}